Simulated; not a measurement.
{"formula": "Rh7B3", "space_group": "P6_3mc", "property": "relaxed structure and formation energy", "method": {"name": "r²SCAN", "program": "dft", "known_error": "On alloys and other crystals with few anions or none in our tests, it missed measured formation enthalpies by 0.05 eV per atom and volumes by 1.5% on average. Its competing phases and elements may have used one too. Put on one zero, their energies agreed within 0.13 meV per atom in nine of ten, but about one magnetic run in fifty ended in another state."}, "notes": ["A learned potential took the relaxation's first steps, and DFT finished it. No distortion of lower symmetry was looked for, except any that an order of spins or orbitals brings, so the crystal may be unstable against one.", "The hull is built from a list of measured and predicted phases of these elements, in the same method. Most of those were relaxed by a learned potential and then loosely by DFT, which in a few left the potential's cell as it was.", "In our tests the cohesive energies of 22 transition metals missed by 0.4 eV per atom on average, and a compound carries its elements' errors in proportion.", "The states at the Fermi level are averaged over about 0.1 eV.", "A label such as Rh1 counts that element's sites, in the structure's order.", "The formation energy is relative to fcc Rh and α-rhombohedral B.", "Our list of phases has no other structure of this formula, so none was compared."], "values": {"formation_energy_eV_per_atom": -0.265, "energy_above_hull_meV_per_atom": 19, "cohesive_energy_eV_per_atom": 5.93, "band_gap_eV": 0.0, "states_at_fermi_level_per_eV_per_atom": 0.96, "unenhanced_sommerfeld_coefficient_mJ_per_K2_per_mol_of_atoms": 2.26, "density_g_per_cm3": 10.78, "volume_Å3_per_atom": 11.59, "magnetic_order": "none", "dimensions_of_bonding": 3, "is_polar": true, "nearest_neighbours_Å": {"Rh–B": 2.08}, "neighbours": {"Rh1": "3 B at 2.20 Å and 12 Rh at 2.72 to 2.92 Å", "Rh2": "3 B (1 at 2.08 and 2 at 2.21 Å) and 11 Rh at 2.75 to 2.93 Å", "Rh3": "4 B (2 at 2.11 and 2 at 2.69 Å, the nearest two 99° apart) and 11 Rh at 2.66 to 2.93 Å", "B": "8 Rh (6 at 2.08 to 2.21 and 2 at 2.69 Å)"}, "lowest_mixture_of_other_formulas": [{"formula": "Rh2B", "space_group": "P2_1/m", "share_of_atoms": 0.9, "formation_energy_eV_per_atom": -0.316, "structure_is_from": "our own calculations"}, {"formula": "Rh", "share_of_atoms": 0.1}], "energy_above_that_mixture_meV_per_atom": 19}, "measured": ["Measured: band gap 0 eV (metallic, no gap).", "Measured: density 10.823 g/cm³ (X-ray)."], "structure": {"cell": {"a": 7.451, "c": 4.821}, "sites": [["Rh", "2b", "1/3", "2/3", 0], ["Rh", "6c", 0.1228, 0.8772, 0.1496], ["Rh", "6c", 0.4561, 0.5439, 0.5076], ["B", "6c", 0.189, 0.811, 0.7567]], "relaxed_in": "r²SCAN", "before_relaxation": {"source": "a calculated one from the Materials Project", "space_group": "P6_3mc", "cell": {"a": 7.459, "c": 4.827}, "sites": [["Rh", "2b", "1/3", "2/3", 0], ["Rh", "6c", 0.1227, 0.8773, 0.1489], ["Rh", "6c", 0.456, 0.544, 0.5073], ["B", "6c", 0.1889, 0.8111, 0.7561]]}}, "notes_on_the_results": {"notes": ["The relaxed crystal is itself among the listed phases, one from the Materials Project, and the Materials Project or the COD lists a sample in its space group.", "No lower state came from starting with parallel or opposed spins. The first, coarse run had moments, which died in the relaxation."]}, "run_times": {"relaxation_and_ground_state": ["r²SCAN single point, 8 runs (20 atoms): from 14 s (200 k-points, light settings) to 51 s (200 k-points, spin-polarised, light settings) on 4 vCPUs (AMD EPYC), summing to 4.9 min.", "r²SCAN single point, 5 runs (20 atoms): from 15 s to 31 s (both of those: 200 k-points, spin-polarised, light settings) on 16 vCPUs (AMD EPYC), summing to 98 s.", "r²SCAN relaxation, 2 runs (20 atoms, 200 k-points, spin-polarised, 6 steps): 34 to 36 s each on 16 vCPUs (AMD EPYC).", "r²SCAN single point with band energies (20 atoms, 216 k-points, bands at 108 k-points): 25 s on 16 vCPUs (AMD EPYC).", "Together these used 71 vCPU-minutes."]}}